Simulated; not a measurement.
{"formula": "Na4Y3US8", "space_group": "R-3m", "property": "band gap", "method": {"name": "HSE06, without phonons or spin–orbit coupling", "program": "dft", "known_error": "We have no test on such magnets, and in our tests on four magnetic dioxides of actinides HSE06 missed the measured gap by 0.3 eV on average."}, "notes": ["Spin–orbit coupling, which is left out, splits a partly filled f shell, and may change this gap markedly.", "The remaining notes are on the crystal's structure and ground state.", "A partly filled 5f shell has several states in r²SCAN, and a calculation can end in one that is up to 0.1 eV per atom above the lowest, with another gap and another ranking of the magnetic orders.", "The ground state's moments on uranium are the spins alone, without the orbital moments that spin–orbit coupling brings. The real moments on uranium, and their order, may be quite different, or they may vanish.", "r²SCAN puts the filled 5f levels of uranium too high and the empty ones too low, so the real gap may be much wider than r²SCAN's.", "r²SCAN can choose the wrong magnetic order, or give one to a crystal that really has none."], "caution": "The crystal's structure or ground state is in some doubt; see the notes after the results.", "values": {"band_gap_eV": 1.04, "gap_type": null, "least_direct_gap_eV": null, "band_gap_with_spin_orbit_eV": null}, "structure": {"cell": {"a": 8.019, "c": 19.891}, "sites": [["Na", "3a", 0, 0, 0], ["Na", "9e", 0.5, 0, 0], ["Y", "9d", 0.5, 0, 0.5], ["U", "3b", 0, 0, 0.5], ["S", "6c", 0, 0, 0.2427], ["S", "18h", 0.1636, 0.8364, 0.0898]], "relaxed_in": "r²SCAN", "starting_structure": "a calculated one from the Alexandria database"}, "ground_state": {"method": "r²SCAN", "program": "dft", "energy_above_hull_meV_per_atom": 7, "band_gap_eV": 0.25, "band_gap_with_spin_orbit_eV": 0.19, "magnetic_order": "antiferromagnetic"}, "notes_on_the_results": {"notes": ["Whether the gap is direct is left open, since the calculated cell, of 32 atoms, is nearly 8 copies of a smaller one, whose bands it folds together.", "HSE06 with spin–orbit coupling isn't set up here for magnets. The change that the coupling makes in r²SCAN would leave a gap of 0.98 eV, but what it does to this partly filled shell there needn't hold in HSE06.", "The remaining notes are on the crystal's structure and ground state.", "The ground state's band edges weren't searched for again with spin–orbit coupling, so its gap with that may be too wide."]}, "run_times": {"this_property": ["HSE06 single point with band energies, 2 runs (32 atoms, 12 k-points, bands at 6 k-points, spin-polarised): 8.8 to 17 min each on 32 vCPUs (AMD EPYC).", "PBEsol+U single point, 2 runs (32 atoms, 6 k-points, spin-polarised): 14 s to 9.0 min each on 4 vCPUs.", "PBEsol+U search for the lowest filling of the orbitals (32 atoms, 6 k-points, spin-polarised, light settings): 8.5 min on 4 vCPUs (Intel Xeon).", "Together these used 15 vCPU-hours."]}}